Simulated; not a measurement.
{"formula": "Y2Si2O7", "space_group": "P2_1/m", "property": "surface energy and band edges", "of": {"face": "(0 0 1)", "termination": "half a plane of Y, with O at 0.43 Å and 2 O at 1.20 Å beneath it as cut"}, "method": {"name": "r²SCAN on a slab, with HSE06 for the band edges that are marked so", "program": "dft", "known_error": "In our tests on ten faces, ionisation energies were on average 0.4 eV off in HSE06 and 0.8 in r²SCAN, and up to 1.1 and 1.7 too low (MgO), and seven faces' affinities 0.3 and 0.4 eV off on average, and up to 0.9 and 1.2; the surface energy is untested."}, "notes": ["The band edges are the crystal's own, and leave out the face's states in the gap.", "The cut leaves half of one plane on each side, and a face that ends in a whole plane can have very different values.", "The cut breaks 14.7 Y–O (2.24 to 2.31 Å) bonds per nm², for the two new faces together.", "The slab is bare and stoichiometric. A learned potential (PET-OMat) chose its cut and starting positions, from which r²SCAN relaxed it, with its middle held. A reconstruction may have been missed.", "The remaining notes are on the crystal's structure and ground state.", "The gap in r²SCAN is typically 20 to 30% too narrow, by our tests."], "caution": "Some of these results are doubtful; see the notes after them.", "values": {"surface_energy_J_per_m2": 1.59, "ionisation_energy_eV": 5.3, "electron_affinity_eV": 0.04, "ionisation_energy_hse06_eV": 6.09, "electron_affinity_hse06_eV": -0.31, "gap_at_face_eV": 3.92, "filled_surface_states_above_valence_top_eV": 0.28, "empty_surface_states_below_conduction_bottom_eV": 1.07, "tensile_surface_stress_averaged_over_directions_N_per_m": -0.4, "outer_atoms_move_out_from_slab_middle_A": {"Y": -0.37}}, "structure": {"cell": {"a": 5.061, "b": 8.052, "c": 7.369, "beta": 106.94}, "sites": [["Y", "2a", 0, 0, 0], ["Y", "2d", 0.5, 0, 0.5], ["Si", "2e", 0.0246, 0.25, 0.6057], ["Si", "2e", 0.6011, 0.25, 0.1829], ["O", "2e", 0.3154, 0.25, 0.5568], ["O", "2e", 0.758, 0.25, 0.414], ["O", "2e", 0.819, 0.25, 0.0611], ["O", "4f", 0.0361, 0.58, 0.2982], ["O", "4f", 0.4223, 0.0822, 0.1703]], "relaxed_in": "r²SCAN", "starting_structure": "a calculated one from the Materials Project", "slab": {"atoms": 132, "thickness_A": 21.1, "surface_cell": {"a": 8.05, "b": 10.12, "gamma": 90.0}}}, "ground_state": {"method": "r²SCAN", "program": "dft", "energy_above_hull_meV_per_atom": 33, "magnetic_order": "none"}, "notes_on_the_results": {"notes": ["The lowest of the face's empty states lies only 1.11 eV under the vacuum level, and so may reach well outside the face.", "The surface stress isn't converged with thickness: a thinner slab gives -0.1 N/m.", "The remaining notes are on the crystal's structure and ground state.", "The crystal lies 33 meV per atom above another structure of this formula, a measured one (COD 2013549) in space group C2/m."]}, "run_times": {"this_property": ["The learned potential PET-OMat, first guess at the structure, which DFT may not use (22 atoms): 8 s on 4 vCPUs (Intel Xeon).", "The learned potential PET-OMat, screening and relaxations of candidate slabs, 4 runs: from 3.4 min (at most 200 atoms, 1 face) to 14 min (at most 128 atoms, 14 faces) on 16 vCPUs, summing to 25 min.", "r²SCAN relaxation in a fixed cell, 8 runs (cell with vacuum): from 43 s (88 atoms, 4 k-points, 7 steps) to 91 s (132 atoms, 6 k-points, 7 steps) on 16 vCPUs (AMD EPYC), summing to 8.6 min.", "r²SCAN single point, 17 runs: from 12 s (44 atoms, 24 k-points) to 80 s (66 atoms, 77 k-points, cell with vacuum) on 16 vCPUs (AMD EPYC), summing to 10 min.", "r²SCAN single point, 4 runs: from 14 s (22 atoms, 48 k-points) to 19 s (44 atoms, 18 k-points) on 4 vCPUs (AMD EPYC), summing to 64 s.", "r²SCAN single point with band energies, 4 runs (132 atoms, 6 k-points, cell with vacuum): from 92 s (bands at 14 k-points) to 2.4 min (bands at 17 k-points) on 16 vCPUs (AMD EPYC), summing to 7.7 min.", "r²SCAN single point with band energies, 2 runs (22 atoms, bands at 1 k-point): 10 s (24 k-points) and 10 s (36 k-points) on 4 vCPUs (AMD EPYC).", "HSE06 single point with band energies (22 atoms, 24 k-points, bands at 2 k-points): 19 s on 16 vCPUs (AMD EPYC).", "HSE06 single point, 4 runs (88 atoms, cell with vacuum): from 76 s (2 k-points) to 2.3 min (4 k-points) on 16 vCPUs (AMD EPYC), summing to 7.0 min.", "Together these used 16 vCPU-hours.", "These runs were for 5 cuts of its faces together."]}}